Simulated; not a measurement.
{"property": "formation energy and charge levels of a defect in a 2D semiconductor or insulator", "host": "monolayer GeSe (puckered)", "formula": "GeSe", "defect": "In on a site of Ge", "symbol": "In_Ge", "series": ["Atoms on a site of Ge, in monolayer GeSe, with what is put in changing", "Monolayers with In on the site of a cation, with the host changing"], "method": "Plane-wave PAW DFT in our DFT code, on a free-standing monolayer that repeats only in its plane, with no symmetry and no vibrations. r²SCAN+rVV10 made 69 rough relaxations in a cell of 48 sites at one k-point, from different sites, remade bonds, random moves and net spins, and from the lowest neutral shapes among 120 relaxations in the learned potential PET-MAD and in another. r²SCAN+rVV10 relaxed the lowest few at each charge in the main cell of 100 sites at Γ, and HSE06, which has no dispersion here, relaxed the lowest few of those, and each charge's shape at the next. r²SCAN+rVV10 also tried HSE06's lowest. rev-vdW-DF2 relaxed only r²SCAN+rVV10's lowest, or failing that HSE06's. Each of these three functionals has its own lattice, which is held. Forces were brought under 0.025 eV/Å. The charges from −2 to +2 were tried. The screened hybrid is a single point on HSE06's structure. It is r²SCAN with a share of exact exchange that follows the sheet's calculated screening, from 8% at short range to 100% at long range. Spin–orbit coupling is only in the values that name it, which are single points with any moment along the normal. Each listed charge's lowest state in the main cell was tested by our DFT code's search for lower electronic states. A charged cell is corrected to a lone defect by our own form of the dielectric-slab correction (after Komsa and others, Phys. Rev. X 4, 031044), with r²SCAN+rVV10's static polarisabilities and the far atoms' potentials.", "lab_check_and_known_error": "This kind missed its lab check for levels, sites and ionisation energies, and passed it for the type of doping. The levels were measured by tunnelling in Mo and W dichalcogenides on substrates, while these sheets are free, and are themselves uncertain by 0.1 to 0.35 eV. With spin–orbit shifts added, HSE06's one-electron levels missed 21 measured depths by 0.30 eV on average (14% of the gap, against a mark of 10%), mostly by being shallower, and ordered 87% of clearly different pairs rightly. Its charge transition levels missed 12 by 0.29 eV (15%), the screened hybrid's by 0.27 (14%), and both ordered only 55% rightly. HSE06 had the measured type of doping in 24 of 26 cases, and the site, shape or spin in 10 of 14, some of them measured on thicker crystals, and two hosts' ionisation energies missed by 3% on average. Before doubtful measurements were set aside those were 25 of 29, 10 of 15 and, for three hosts, 6%. No formation energy was checked against a measurement. In r²SCAN+rVV10, and mostly in Mo and W dichalcogenides, a cell about twice as large moved formation energies and levels by 0.02 eV on average (under 1% of the mean energy or gap), though a shallow carrier's can move by 0.2. In that functional VASP repeated 49 formation energies to 0.02 eV on average (0.7% of their mean size), and 99 levels to under 0.01 eV (0.3% of the gap). In 59 cases from across this kind, a search with three times the starts found an HSE06 state that was over 0.1 eV lower (4% of a typical gap) at 10 of 195 charges, by up to 0.85 eV, though at none in a Mo or W dichalcogenide.", "definitions": "A defect counts as named while its guests stay near their sites and no other atom leaves its own by most of a bond. Other defects of the same atoms, such as swaps, weren't searched in full. Charge transition levels are thermodynamic, between the lowest shapes and spins found at each charge, and include the weakly screened energy of charging a sheet in vacuum. Of the band gaps, only the screened hybrid's and G₀W₀'s have that energy too, so a level just beyond another method's edge (a negative depth) can be inside a free sheet's gap. The screened hybrid's depths can be a few tenths of an eV too large, as its gap is mostly wider than G₀W₀'s and lacks spin–orbit coupling. A substrate or a dielectric would narrow the gap, and make donors and acceptors shallower. A carrier spreads over the cell if its mean weight on the outer half of the atoms is over 60% of that on all. A charge that is only such a carrier isn't counted, and a method that doesn't hold a charge has no value for its levels. A defect that is positive at mid-gap acts as a donor, and one that is negative as an acceptor, while a neutral one may still be a deep trap. There two charges are given where a level lies within 0.1 eV, and a neutral defect's spread carrier counts as given up. The screening length is 2π times the in-plane polarisability. One-electron levels are Kohn–Sham eigenvalues above that method's valence band, aligned by the far atoms with no charge correction. They're among the ten bands on either side of the last filled one, less those that spread over the cell. Without spin or spin–orbit coupling each holds two electrons. HSE06's solid reservoirs have r²SCAN+rVV10's cells, which are scaled to its own minimum unless they hold layers, chains or molecules. In a limit that is rich in one of the host's elements, the monolayer sets the other's, and no further compound is considered. A method in which the monolayer is unstable against its elements has no such limits. Heights count from the bent sheet, and nearest atoms are in Å from the defect's middle, with z along the normal. Moments are Hirshfeld's. A small v is a vacancy.", "notes": ["At the charge +2, r²SCAN+rVV10 didn't hold a further hole at the defect.", "At the charge -2, r²SCAN+rVV10 didn't hold a further electron at the defect."], "host_values": {"lattice_constants_Å": {"HSE06": [3.798, 4.605], "r²SCAN+rVV10": [3.765, 4.633], "rev-vdW-DF2": [3.96, 4.285]}, "bonds_in_HSE06_Å": {"Ge–Se": [2.52, 2.57]}, "band_gap_eV": {"HSE06": 1.91, "screened hybrid": 2.65, "r²SCAN+rVV10": 1.61, "rev-vdW-DF2": 1.19, "r²SCAN+rVV10 with spin–orbit coupling": 1.57, "G₀W₀ from r²SCAN, on HSE06's structure": 2.65}, "valence_band_from_the_vacuum_eV": {"HSE06": -5.12, "screened hybrid": -5.51, "r²SCAN+rVV10": -4.99, "rev-vdW-DF2": -4.71, "r²SCAN+rVV10 with spin–orbit coupling": -4.97}, "static_screening_length_in_r²SCAN+rVV10_Å": 46.0, "carriers_trapped_by_the_perfect_sheet": {"about": "In the same cells and methods, the sheet with no defect was searched for a pair of holes or of electrons that traps itself, from joined atoms and broken bonds, and in HSE06 for a single carrier, from a few distortions. A positive depth means that they are lower trapped than in the band, and a negative one that the state is metastable. No barrier to trapping was calculated, and none of this was checked against a measurement.", "states": [{"carriers": "an electron", "structure_in_HSE06": "No bond is made or broken. The largest moment is 0.23 μB, on Ge.", "transition": "(0/-1)", "below_the_conduction_band_eV": {"HSE06": -0.34, "screened hybrid": 0.04}}, {"carriers": "two electrons", "structure_in_HSE06": "Of the host's atoms, these have drawn together: Ge–Ge from 3.94 to 2.61 Å, Ge–Se from 3.45 to 2.61 Å and Ge–Se from 3.45 to 2.74 Å. Of the host's atoms, these have drawn apart: Ge–Se from 2.57 to 3.12 Å, Ge–Se from 2.57 to 3.16 Å and Ge–Se from 2.57 to 3.47 Å. The sheet bends by 0.3 Å across the cell.", "transition": "(0/-2)", "below_the_conduction_band_eV": {"HSE06": -0.17, "screened hybrid": 0.22, "r²SCAN+rVV10": -0.33}}]}, "formation_energy_eV_per_formula_unit": {"HSE06": -0.36, "r²SCAN+rVV10": -0.17, "rev-vdW-DF2": -0.29}}, "formation_energy_when_neutral_eV": {"from solid In (I4/mmm) and diamond-structure Ge": {"HSE06": 0.0, "r²SCAN+rVV10": -0.12, "rev-vdW-DF2": 0.04}, "on the two limits": "They are lower bounds, since a guest's own compounds with the host's elements may form first, which can raise them by several eV.", "Ge-rich, with In from solid In (I4/mmm)": {"HSE06": 0.0, "r²SCAN+rVV10": -0.12, "rev-vdW-DF2": 0.04}, "Se-rich, with In from solid In (I4/mmm)": {"HSE06": -0.36, "r²SCAN+rVV10": -0.29, "rev-vdW-DF2": -0.25}}, "charge_with_the_Fermi_level_at_mid_gap": {"HSE06": "-1", "screened hybrid": "0 or -1", "r²SCAN+rVV10": "0 or -1", "rev-vdW-DF2": "-1"}, "charges_stable_within_the_gap": {"HSE06": [1, 0, -1], "screened hybrid": [1, 0, -1]}, "charge_transition_levels": [{"transition": "(+1/0)", "from_the_vacuum_eV": {"HSE06": -4.65, "screened hybrid": -4.78, "r²SCAN+rVV10": -4.73, "rev-vdW-DF2": -4.64, "r²SCAN+rVV10 with spin–orbit coupling": -4.72}, "above_the_valence_band_eV": {"HSE06": 0.46, "screened hybrid": 0.74, "r²SCAN+rVV10": 0.26, "rev-vdW-DF2": 0.07, "r²SCAN+rVV10 with spin–orbit coupling": 0.25}, "below_the_conduction_band_eV": {"HSE06": 1.45, "screened hybrid": 1.92, "r²SCAN+rVV10": 1.35, "rev-vdW-DF2": 1.12, "r²SCAN+rVV10 with spin–orbit coupling": 1.32}}, {"transition": "(0/-1)", "from_the_vacuum_eV": {"HSE06": -4.27, "screened hybrid": -4.29, "r²SCAN+rVV10": -4.24, "rev-vdW-DF2": -4.29, "r²SCAN+rVV10 with spin–orbit coupling": -4.24}, "above_the_valence_band_eV": {"HSE06": 0.84, "screened hybrid": 1.23, "r²SCAN+rVV10": 0.75, "rev-vdW-DF2": 0.43, "r²SCAN+rVV10 with spin–orbit coupling": 0.73}, "below_the_conduction_band_eV": {"HSE06": 1.06, "screened hybrid": 1.43, "r²SCAN+rVV10": 0.86, "rev-vdW-DF2": 0.76, "r²SCAN+rVV10 with spin–orbit coupling": 0.83}}], "agreement_of_the_methods": "HSE06, r²SCAN+rVV10 and rev-vdW-DF2 all put the formation energy from the elements within 0.15 eV of zero. HSE06, screened hybrid, r²SCAN+rVV10 and rev-vdW-DF2 agree on its charge at mid-gap, though a level lies close to there. From the vacuum, the 4 functionals' (+1/0) levels span 0.14 eV, or 7% of HSE06's gap. From the vacuum, the 4 functionals' (0/-1) levels span 0.05 eV, or 3% of HSE06's gap.", "states": [{"charge": 1, "method": "HSE06", "net_spin_μB": 0, "structure": "One In lies 0.50 Å inwards and 0.24 Å sideways from a site of Ge, with 5 Se at 2.59, 2.64 (×2) and 3.02 (×2) Å. The sheet bends by 0.4 Å across the cell.", "Bader_charges_e": ["In +1.13"], "one_electron_levels_in_the_gap_eV": {"HSE06": ["1.17: empty, 44% on Se, 30% on Ge, 26% on In"], "r²SCAN+rVV10 with spin–orbit coupling": ["0.80 (×2): empty"]}, "charge_correction_eV": 0.56, "nearest_atoms": ["In 0.00 0.00 0.50", "Se -1.92 -1.72 1.05", "Se 1.92 -1.72 1.05", "Se 0.00 0.53 -2.04", "Se 1.78 2.42 0.80", "Se -1.78 2.43 0.80", "Ge -1.91 -2.52 -1.40", "Ge 1.91 -2.52 -1.40", "Ge 2.00 2.17 -1.73", "Ge -2.00 2.17 -1.73", "Ge -3.88 -0.07 0.99", "Ge 3.88 -0.07 0.99"]}, {"charge": 0, "method": "HSE06", "net_spin_μB": 1, "structure": "One In lies 0.06 Å inwards and 0.09 Å sideways from a site of Ge, with 3 Se at 2.70 and 2.73 (×2) Å.", "largest_moments_μB": ["In 0.43", "Se 0.09", "Se 0.09", "Se 0.07"], "Bader_charges_e": ["In +0.85"], "one_electron_levels_in_the_gap_eV": {"HSE06": ["0.28: up, filled, 54% on Se, 24% on In, 22% on Ge", "1.14: down, empty, 45% on Se, 37% on In, 19% on Ge"], "r²SCAN+rVV10 with spin–orbit coupling": ["0.24: filled", "0.82: empty"]}, "nearest_atoms": ["In 0.00 0.00 1.20", "Se 2.02 -1.84 1.30", "Se -2.01 -1.84 1.30", "Se 0.00 0.55 -1.44", "Se -1.88 2.72 1.08", "Se 1.89 2.72 1.08", "Ge 1.92 -2.36 -1.17", "Ge -1.92 -2.36 -1.17", "Ge 3.88 -0.09 1.28", "Ge -3.87 -0.09 1.28"]}, {"charge": -1, "method": "HSE06", "net_spin_μB": 0, "structure": "One In lies 0.65 Å outwards and 0.10 Å sideways from a site of Ge, with 3 Se at 2.97 (×2) and 2.99 Å. The sheet bends by 0.2 Å across the cell.", "Bader_charges_e": ["In +0.58"], "one_electron_levels_in_the_gap_eV": {"HSE06": [], "r²SCAN+rVV10 with spin–orbit coupling": []}, "charge_correction_eV": 0.58, "nearest_atoms": ["In 0.00 0.00 2.11", "Se 0.00 0.45 -0.85", "Se -2.04 -2.05 1.42", "Se 2.04 -2.06 1.42", "Se -1.92 2.84 1.29", "Se 1.92 2.84 1.29", "Ge -1.92 -2.37 -1.03", "Ge 1.91 -2.37 -1.03", "Ge -1.85 2.11 -1.15", "Ge 1.85 2.11 -1.15", "Ge 3.82 -0.28 1.48", "Ge -3.83 -0.28 1.48"]}], "lowest_neutral_shapes_of_the_search": [{"method": "r²SCAN+rVV10, roughly, in the small cell", "above_the_lowest_eV": 0.0, "net_spin_μB": 1, "structure": "One In lies 0.09 Å inwards and 0.11 Å sideways from a site of Ge, with 3 Se at 2.70 and 2.72 (×2) Å."}, {"method": "r²SCAN+rVV10, roughly, in the small cell", "above_the_lowest_eV": 0.92, "net_spin_μB": 1, "structure": "One Se lies 1.06 Å outwards and 1.02 Å sideways from a site of Se, with 2 Ge at 2.31 and 2.50 Å. One Ge lies 0.99 Å inwards and 1.19 Å sideways from a site of Ge, with 3 Se at 2.31 and 2.48 (×2) Å and 1 In at 2.71 Å. One In lies 0.35 Å outwards and 0.21 Å sideways from a site of Ge, with 2 Se at 2.67 and 2.73 Å and 1 Ge at 2.71 Å. The sheet bends by 0.3 Å across the cell."}], "run_times": ["r²SCAN+rVV10 single point in our DFT code (48 atoms): 20 s on 4 vCPUs (AMD EPYC).", "r²SCAN+rVV10 rough relaxations of the search, up to eight in turn, in our DFT code, 17 runs (48 atoms): 94 to 3,686 s each on 4 vCPUs (AMD EPYC, Intel Xeon).", "relaxations with a learned potential, and not DFT (48 atoms): 8 s on one shared H100.", "relaxations with the learned potential PET-MAD, and not DFT (48 atoms): 95 s on 16 vCPUs (AMD EPYC).", "r²SCAN+rVV10 single point in our DFT code, 5 runs (100 atoms): 39 to 88 s each on 16 vCPUs (AMD EPYC, Intel Xeon).", "r²SCAN+rVV10 relaxation in our DFT code, 6 runs (100 atoms): 111 to 710 s each on 16 vCPUs (AMD EPYC, Intel Xeon).", "HSE06 single point in our DFT code (100 atoms): 10 s on one H200.", "HSE06 relaxation in our DFT code, 7 runs (100 atoms): 156 to 526 s each on 16 vCPUs (AMD EPYC, Intel Xeon).", "HSE06 search for a lower electronic state in our DFT code, 3 runs (100 atoms): 27 to 34 s each on one H200.", "r²SCAN+rVV10 search for a lower electronic state in our DFT code, 3 runs (100 atoms): 135 to 537 s each on 16 vCPUs (AMD EPYC, Intel Xeon).", "screened hybrid single point in our DFT code (100 atoms): 30 s on one H200.", "screened hybrid single point with a search for a lower electronic state in our DFT code, 3 runs (100 atoms): 42 to 85 s each on one H200.", "rev-vdW-DF2 single point in our DFT code (100 atoms): 35 s on 16 vCPUs (AMD EPYC).", "rev-vdW-DF2 relaxation with a search for a lower electronic state in our DFT code, 3 runs (100 atoms): 118 to 253 s each on 16 vCPUs (Intel Xeon).", "r²SCAN+rVV10 spin–orbit single point in our DFT code (100 atoms): 13 s on one H200.", "r²SCAN+rVV10 spin–orbit single point with a search for a lower electronic state in our DFT code, 3 runs (100 atoms): 12 to 28 s each on one H200."]}